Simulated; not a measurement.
{"formula": "Sc2TiRu2", "space_group": "Cmmm", "property": "Bader charges", "method": {"name": "r²SCAN, with Bader's analysis of the density", "program": "our DFT code", "known_error": "In our tests on over 100 crystals, our DFT code's and VASP's mean charges of an element differed by 0.01 e in the median, and by about 0.3 e at most, in perchlorates, where our DFT code's match a calculation with all the electrons."}, "notes": ["A Bader charge is not an oxidation state: in a salt it's usually smaller, and in an alloy it also counts how the atoms share the space.", "Our own script averages the atoms' charges, and gives any maximum of the density on a bond between two like atoms of a non-metal or metalloid to those atoms.", "Electrons between the atoms, as in an electride, count as an atom's unless the density has a maximum there."], "structure": {"cell": {"a": 3.11, "b": 19.068, "c": 3.089}, "sites": [["Sc", "4i", 0, 0.1645, 0], ["Ti", "2a", 0, 0, 0], ["Ru", "4j", 0, 0.4204, 0.5]], "relaxed_in": "r²SCAN", "starting_structure": "a calculated one from the Alexandria database"}, "values": {"mean_charges_e": {"Sc": 1.16, "Ti": 1.44, "Ru": -1.88}, "mean_basin_volumes_Å3": {"Sc": 16.2, "Ti": 9.3, "Ru": 24.9}}, "ground_state": {"method": "r²SCAN", "program": "our DFT code", "energy_above_hull_meV_per_atom": 88, "magnetic_order": "none"}, "run_times": {"this_property": ["Our DFT code, r²SCAN single point with Bader charges (5 atoms, 960 k-points): 22 s on 4 vCPUs (Intel Xeon)."]}}